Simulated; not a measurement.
{"formula": "SrSb2O6", "space_group": "P6_3/mcm", "property": "large polarons", "method": {"name": "r²SCAN, by Fröhlich's model and Feynman's solution of it, from the band masses, the Born charges and the vibrations at Γ", "program": "dft", "known_error": "In our tests on six simple semiconductors and halides, the electrons' coupling lay within 20% of the value that follows from measurements in five (listed by Devreese, arXiv:cond-mat/0004497) and was half of it in CuCl (whose measured phonon we took from memory), and holes, edges of d or f bands and compounds of Pb, Bi or Po weren't tested."}, "notes": ["Spin–orbit coupling is left out. Where an edge is made of the levels of Sb, other than s levels, it can change that carrier's mass severalfold, and the other values change with the mass.", "Masses are in electron masses, at the polar phonons' energy from each band edge, and α is the Fröhlich coupling. The model leaves out short-range forces, which can trap a carrier whatever its α.", "The remaining notes are on the crystal's structure and ground state.", "The gap in r²SCAN is typically 20 to 30% too narrow, by our tests."], "structure": {"cell": {"a": 5.279, "c": 10.892}, "sites": [["Sr", "2a", 0, 0, 0.25], ["Sb", "4d", "1/3", "2/3", 0], ["O", "12k", 0.3763, 0, 0.1016]], "relaxed_in": "r²SCAN", "starting_structure": "a guess, made by putting other elements into another crystal's structure, and relaxing or resizing it with learned potentials"}, "values": {"electron_frohlich_coupling": 2.03, "electron_polaron_binding_meV": 120, "electron_polaron_mass_m_e": 0.65, "hole_frohlich_coupling": 4.44, "hole_polaron_binding_meV": 278, "hole_polaron_mass_m_e": 7.5, "mean_longitudinal_polar_phonon_meV": 58}, "ground_state": {"method": "r²SCAN", "program": "dft", "energy_above_hull_meV_per_atom": 0, "magnetic_order": "none"}, "notes_on_the_results": {"notes": ["ε∞ is 3.22 and ε₀ is 8.38, and 1/ε∞ − 1/ε₀, as a mean over directions, is 0.191. The longitudinal polar modes that screen most lie between 21 and 86 meV. One mean stands for them only roughly.", "Electrons, at Γ: the conductivity mass is 0.44, and α uses ⟨√m⟩² = 0.44. Summed over the polar modes, α is 2.03, and with a mean phonon of 57 meV the length √(ħ/2mω) is 12.3 Å. The polaron is bound by 120 meV, and its mass is 0.65.", "Holes, at K: the conductivity mass is 2.2, and α uses ⟨√m⟩² = 2.2. Summed over the polar modes, α is 4.44, and with a mean phonon of 59 meV the length √(ħ/2mω) is 5.5 Å. The polaron is bound by 278 meV, and its mass is 7.5. With the band's anisotropy, the coupling adds to the polaron's mass, to first order, as α = 4.97 would in a round band. So heavy a carrier, with so short a length, may really be a small polaron, which this model doesn't describe.", "Each band within 0.12 eV of an edge is calculated out to 0.4 Å⁻¹ from it, and interpolated smoothly between the calculated directions. The conductivity mass is from the carriers' mean squared speed in those bands, by Boltzmann's weights. Their kT is set to two fifths of the phonons' energy, so that a parabolic band's current would be carried at that energy.", "For the coupling and the range of masses, a band is taken as a parabola in each direction, which understates α and the polaron's mass where it flattens further out. Where it doesn't reach the phonons' energy, the parabola is fitted where it comes nearest to that, and is rough. In the coupling, a split-off band counts by its Boltzmann factor at 300 K, or is left out if it's over 0.04 eV away and flat in some direction. A polaron's mass is the conductivity mass times the factor that Feynman's whole solution gives for the ellipsoid that best fits its band."]}, "run_times": {"this_property": ["r²SCAN DFPT Γ-point phonons, permittivity and Born charges with their ground state (18 atoms, 75 k-points, further k-points of its own for the field's response): 40 s on 16 vCPUs (Intel Xeon).", "r²SCAN single point with band energies, 2 runs (18 atoms, 75 k-points): 7 s (bands at 42 k-points) and 10 s (bands at 57 k-points) on 16 vCPUs (Intel Xeon).", "r²SCAN single point with band energies (18 atoms, 75 k-points, bands at 1 k-point): 10 s on 4 vCPUs (Intel Xeon).", "Together these used 16 vCPU-minutes."]}}